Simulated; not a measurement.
{"formula": "SrWO4", "space_group": "I4_1/a", "property": "point defect", "of": {"defect": "Cl on O's site"}, "method": {"name": "HSE06 supercell at one k-point, with the atoms held where r²SCAN left them after a search in PBEsol, and corrected for its size", "program": "VASP 6.6.1, with our DFT code for the band gap and the permittivities, and pydefect 0.10.1 for the correction", "known_error": "Twenty donors' levels were 0.13 eV from measured ones on average, but the eight deeper than 0.1 eV were 0.3 off and the worst 1.2."}, "notes": ["Charges from +1 to −1 were calculated, in a supercell of 60 atoms whose images lie 10.5 Å apart. There, at one k-point, VASP relaxed eight defect structures with PBEsol, and then, with r²SCAN, the best at each charge that the defect held. A relaxation stops, often at its first step in the second functional, once it is predicted to gain under 4 meV more in the first or 8 meV in the second, and that gain is counted. One that runs out of steps may have up to 50 meV left. The size correction (after Kumagai and Oba) uses a static permittivity of 7.6 to 9.2 by axis.", "Only the nearest neighbours are listed, so longer bonds may be left out.", "In such a compound of W, HSE06's gap may be too wide as well as too narrow, and the levels' depths err with it.", "The remaining notes are on the crystal's structure and ground state.", "In a wide-gap oxide of Ti, V, Nb, Ta, Mo or W, the gap in r²SCAN is typically 0 to 15% below the measured edge of absorption, by our tests."], "caution": "Some of these results are doubtful; see the notes after them.", "structure": {"origin_choice": 2, "cell": {"a": 5.431, "c": 11.936}, "sites": [["Sr", "4a", 0, 0.25, 0.125], ["W", "4b", 0, 0.25, 0.625], ["O", "16f", 0.1411, 0.015, 0.7076]], "relaxed_in": "r²SCAN", "starting_structure": "a calculated one from the Materials Project"}, "values": {"host_band_gap_eV": 6.05, "stable_charges": [1, 0], "further_charges_may_be_stable": true, "transition_levels": [{"charges": "+1/0", "above_valence_band_eV": 3.89, "below_conduction_band_eV": 2.16}]}, "ground_state": {"method": "r²SCAN", "program": "our DFT code", "energy_above_hull_meV_per_atom": 0, "magnetic_order": "none"}, "notes_on_the_results": {"notes": ["VASP then ran HSE06 on three of the defect's structures and on the perfect cell, with the atoms held. Those are the states that were stable in r²SCAN or might become so, and the hybrid hasn't tested any other charge. The valence-band top is the perfect cell's highest level, moved by r²SCAN's step from its k-point to the true top, and the gap of 6.0 eV is HSE06's by our DFT code. These values leave out spin–orbit coupling, which narrows the ground state's gap by 0.05 eV.", "A charge of −1 isn't counted, since its last carriers may belong to the host, and stay near the defect only in so small a cell. But it may be a real state of the defect.", "As the Fermi level rises through the gap, the defect's charge seems to go from +1 to 0, then −1. (+1/0) lies 3.89 eV above the valence-band top and 2.16 eV below the conduction-band bottom. (0/−1) isn't settled, and came out 5.79 eV above the valence-band top and 0.26 eV below the conduction-band bottom.", "Counting from the valence-band top, the study from r²SCAN's energies, in the same gap, has (+1/0) at 3.97 eV.", "At a charge of +1, it has 1 W at 2.34 Å and 2 Sr at 2.87 Å, where O had 1 W at 1.79 Å and 2 Sr at 2.58 to 2.62 Å, and one W atom has moved 0.7 Å away from the defect's site. At a charge of 0, with one unpaired electron and 80% of the atoms' spin on one W, it has 1 W at 2.36 Å and 2 Sr at 2.85 Å, where O had 1 W at 1.79 Å and 2 Sr at 2.58 to 2.62 Å, and one W atom has moved 0.7 Å away from the defect's site. At a charge of −1, it has 1 W at 2.41 Å, 2 Sr at 2.81 to 2.84 Å and 1 O at 2.94 Å, where O had 1 W at 1.79 Å, 2 Sr at 2.58 to 2.62 Å and 1 O at 2.90 Å, and one W atom has moved 0.8 Å away from the defect's site.", "At a charge of −1, HSE06 leaves a force of 0.7 eV/Å, net of any in the perfect cell, on an atom, so that state might gain up to some tenths of an eV by relaxing."]}, "run_times": {"this_property": ["Our DFT code, r²SCAN single point (12 atoms, 75 k-points): 4 s on 4 vCPUs (AMD EPYC).", "Our DFT code, HSE06 single point with band energies (12 atoms, 32 k-points, bands at 1 k-point): 25 s on 16 vCPUs (AMD EPYC).", "Our DFT code, r²SCAN single point with band energies (12 atoms, 128 k-points, bands at 4 k-points): 10 s on 4 vCPUs (Intel Xeon).", "Our DFT code, r²SCAN DFPT Γ-point phonons, permittivity and Born charges with their ground state (12 atoms, 75 k-points): 3.2 min on 16 vCPUs (AMD EPYC).", "pydefect, finite-size charge corrections, 9 runs: 2 to 3 s each on 4 vCPUs (AMD EPYC), summing to 23 s.", "Its runs, timed or not, include those on the perfect crystal, and the semilocal search for the defect's structures."]}}